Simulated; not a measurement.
{"formula": "Sr3PtI3", "space_group": "P2_1/m", "property": "magnetic ground state among collinear orders", "method": {"name": "r²SCAN+rVV10", "program": "dft", "known_error": "On oxides and halides that come out as metals without a U in our tests, it told rightly whether a magnet has a net moment or is an antiferromagnet in 25 of 44, and gave moments to 32 of 38 that have no magnetic order. Its competing phases and elements may have used any of our builds. Put on one zero, their energies agreed within 0.13 meV per atom in nine of ten, but about one magnetic run in fifty ended in another state."}, "notes": ["The moments are spins alone, and a site's is that within a sphere whose radius is about 0.4 of its atom's shortest bond.", "A label such as Sr1 counts that element's sites, in the structure's order.", "The values with spin–orbit coupling rest on a further run, with no atom moved and the spins started along c. All the others leave it out.", "Without a U, r²SCAN+rVV10 can turn an insulating oxide or halide with moments into a metal."], "caution": "Some of these results are doubtful; see the notes after them.", "structure": {"cell": {"a": 9.284, "b": 4.505, "c": 12.834, "beta": 92.85}, "sites": [["Sr", "2e", 0.1012, 0.25, 0.3886], ["Sr", "2e", 0.1351, 0.25, 0.8598], ["Sr", "2e", 0.6645, 0.25, 0.3699], ["Pt", "2e", 0.1192, 0.25, 0.6255], ["I", "2e", 0.1278, 0.25, 0.1238], ["I", "2e", 0.6139, 0.25, 0.6301], ["I", "2e", 0.6136, 0.25, 0.116]], "relaxed_in": "r²SCAN+rVV10", "starting_structure": "a calculated one from the Alexandria database"}, "values": {"magnetic_order": "ferromagnetic", "kind_of_order_is_decided_in_this_method": false, "net_moment_μB_per_formula_unit": 0.7, "magnetisation_T": 0.03, "site_moments_μB": {"Sr1": 0.05, "Sr3": 0.05}, "spin_polarisation_at_fermi_level_percent": -5, "with_spin_orbit": {"net_spin_moment_μB_per_formula_unit": 0.58}, "without_it_on_the_same_k_points": {"net_spin_moment_μB_per_formula_unit": 0.63}}, "ground_state": {"method": "r²SCAN+rVV10", "program": "dft", "energy_above_hull_meV_per_atom": 26}, "notes_on_the_results": {"notes": ["The polarisation is averaged over about 0.1 eV, and is negative since it favours the minority spin.", "The magnetic order is undecided, since a rougher run with opposed spins, which are slight within the atomic spheres, ended near or below parallel spins and wasn't followed up. The values are for the lowest of the other states. DFT often gives a metal weak moments that the real one lacks, so this one's may not be real.", "No state is clearly lower than this one, of those found from seven collinear starts. One rougher run, whose opposed spins are slight within the atomic spheres, ended 1.9 meV per Sr below parallel spins, and isn't counted among the other states.", "It isn't a half-metal: the minority spin has a gap of 2.31 eV, but the Fermi level lies 0.28 eV above it."]}}